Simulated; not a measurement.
{"step": "SiH2I2* → SiH2I* + I*", "covered_by": "Br*, 12 in the cell, or 8.8 a nm²", "face": "C54-TiSi₂(111)", "about": "Part of a network of reactions for the thermal atomic layer deposition of TiSi2 on itself. The slab was cut from the crystal at rev-vdW-DF2's lattice (a = 4.805, b = 8.267, c = 8.541 Å), and is 6.9 Å thick, with its lowest 42% of atoms held and Si outermost. In rev-vdW-DF2 it had the lowest surface energy of 26 endings of 9 low-index faces that aren't polar, each in its smallest cell, at chemical potentials midway between those of the film's equilibria with its two neighbouring solids. In rev-vdW-DF2's tests of this slab with Cl, CO and an adatom, a finer k-mesh than the energies' moved an energy of adsorption by up to 0.01 eV (1.1%), a wider cell (where the site was the same) by 0.006 eV (0.5%), and more held layers by 0.04 eV (3.5%), where the percentages are of those energies' mean size. The film is taken to be this form of the crystal, though it may grow in another, or be amorphous.", "method": "Plane-wave PAW DFT in our DFT code. rev-vdW-DF2 made the structures and vibrations, from starts that learned potentials proposed, and r²SCAN+rVV10, optB88-vdW and RPBE are single points on those structures. optB88-vdW is close kin to rev-vdW-DF2, so their agreement shows little. RPBE has no dispersion, so it binds large fragments too weakly, to the slab and to each other. A star marks what is adsorbed. Energies are electronic, with no zero-point energy unless they say so. PET-MAD ran with D3 dispersion. The slab is Ti24Si48, with its lowest 30 atoms held, in a cell of 1.36 nm² by 27.5 Å, with a dipole correction. Its k-mesh is 2×2 shifted for structures and 3×3 for energies, which are extrapolated from a Gaussian smearing of 0.2 eV. Each energy had a search for lower electronic states. rev-vdW-DF2's also tested for a magnet, and the other methods have spin only where it found one. In a bond or a structure the slab's atoms are marked (s) and the layer's (l), and z is from the slab's highest atom under the layer alone. Atoms count as bonded within 1.22 times the sum of their covalent radii plus 0.1 Å, and hollows of different stacking aren't told apart. Wavenumbers are with the slab held still, so by the reduced mass the stretch of a bond to one of its atoms is too low, by up to about half where that atom is much the lighter. The layer is held still too, so the stretch of a heavy atom's bond to one of its light atoms can be several times too low. The layer's copies are spectators, and whatever the equation names is added to them. Every structure has that same count, which stay whole on the slab but are arranged anew, and its energy is taken against the layer alone, as its own search arranged it, which needn't be the lowest way. What is added can squeeze the spectators into the rest of a small cell, which can cost more than on a wide face at this coverage. Only a metal atom that is added, bare or in a complex, may bond to spectators, and not if one of its ligands is their like. Any other bond to one counts as another species, and so as another step. Whether such a layer would form, or last at a process's temperature, isn't tested here. Each reactant and product is at its lowest found, in a cell of its own with the whole layer. But SiH2I2* was sought by landing the free molecule, so a lower form may lie behind a barrier. A path may pass through such a form, and the values still count from the given one.", "the_layer_alone_in_rev-vdW-DF2": {"copies_by_their_bonds": {"Br to 1 Si and 1 Ti": 5, "Br to 1 Si": 4, "Br to 1 Si and 2 Ti": 2, "Br to 2 Si and 1 Ti": 1}, "it_rebuilds_the_face": "It moves atoms of the slab by up to about 1.8 Å."}, "search": "The learned potential PET-MAD began 36 scans and 80 guesses with the bonds half made, tried tops in 64 further arrangements of the spectators, and refined the lowest. A further search put DFT's top on the clean face among the spectators.", "known_errors": ["Against 15 barriers of small molecules on Ru, Rh, Ir and NiAl, derived from measurements (three are those of functionals that match molecular beams, one of them RPBE), the mean absolute error was 0.41 eV (46% of the mean size) in rev-vdW-DF2, 0.50 (55%) in r²SCAN+rVV10, 0.35 (39%) in optB88-vdW and 0.16 (18%) in RPBE. On average rev-vdW-DF2 put the 7 from the gas 0.56 eV (77%) too low, the 5 splittings on the surface 0.29 eV (31%) too low and the 3 recombinations 0.28 eV (22%) too high. In rev-vdW-DF2, 29 differences between them of over 0.2 eV (0.87 on average) were 58% off, and 86% had the right sign. So rev-vdW-DF2 missed our pass mark (0.2 eV and 25%, with differences under 50% off and 85% right in sign). RPBE met it. Trends between faces are barely tested. No measured case had a halogen, a precursor or a large ligand, or was on Mo or a silicide.", "That check is of clean faces. Among spectators only two values were checked, water's binding among O on Ru and CO's barrier to burning among O on Rh (with 0.44 of a layer, against the measured 0.5), and the mean absolute error was 0.18 eV (20% of the mean size) in rev-vdW-DF2, 0.33 (37%) in r²SCAN+rVV10, 0.18 (21%) in optB88-vdW and 0.27 (30%) in RPBE. These are too few for a pass.", "A lower arrangement may exist. A fragment that is no step's reactant has seldom had such a start.", "Of 161 random states and tops on covered faces, a search twice as long from another seed found one lower by over 0.1 eV for 29 (18%), by 1.12 eV at most, and only a higher one for 25. It found one for 1 of the 2 that had none.", "In 14 random cases with no spin in the narrower cells, VASP's r²SCAN+rVV10 gave the saddles' heights over their two ends within 0.008 eV of this program's on average (1.0% of their mean size), and 0.04 eV at worst."], "outcome": "Its barrier is unknown, which doesn't show that the step is slow. At the top that was found, a spectator had reacted or been pushed off, or an atom of the slab had left its site. That may mean that the layer leaves it no room or reacts with it, or only that the search failed.", "reaction_energy_eV": {"covered": {"r²SCAN+rVV10": 0.47, "optB88-vdW": 0.38, "RPBE": 1.5, "signs": "agree"}, "clean": {"rev-vdW-DF2": -0.97, "r²SCAN+rVV10": -0.92, "optB88-vdW": -0.87, "RPBE": -0.84}}, "notes": ["SiH2I2* is bound differently on the clean face (I to 1 Ti), so the two faces' values are of unlike states."], "doubts": ["Some of these results are doubtful; see the notes after them."], "notes_on_the_results": {"doubts": ["SiH2I2*, with the layer, moves an atom of the slab by about 1.81 Å, so it doesn't simply lie on the face as that was cut.", "SiH2I2* on the clean face has a pose 0.46 eV lower in rev-vdW-DF2 that counts as broken, though its Si–H distance is only 2.06 Å, so its energy depends on where a bond is taken to end.", "In rev-vdW-DF2 2 of 5 starts of SiH2I2* on the clean face didn't stay as they were. The lowest of those became SiHI2* + H*, 0.46 eV below the given state, which may be short-lived.", "On PET-MAD 17 of 112 starts of SiH2I2* on the clean face broke up, so it may split as it lands. Its state is only the lowest that stayed whole.", "I*, with the layer, moves an atom of the slab by about 2.2 Å, so it doesn't simply lie on the face as that was cut.", "SiH2I*, with the layer, moves an atom of the slab by about 2.34 Å, so it doesn't simply lie on the face as that was cut.", "In rev-vdW-DF2 1 of 4 starts of SiH2I* didn't stay as they were. The lowest of those moved an atom of the surface by 2.4 Å, 0.16 eV below the given state, which may be short-lived.", "The layer itself may not last. In rev-vdW-DF2 a structure of it in which one of the slab's atoms left its site lay 0.65 eV lower, and was set aside."]}, "run_times": ["a search for a fragment's layers with the learned potential PET-MAD (96 atoms): 2,700 s on 16 vCPUs (AMD EPYC).", "anneals by molecular dynamics, and relaxations with a learned potential, and not DFT (84 atoms): 110 s on one shared H100.", "relaxations with a learned potential, and not DFT (84 atoms): 3 s on one shared H100.", "rev-vdW-DF2 relaxation of a slab in our DFT code, 4 runs (84 atoms): 79 to 117 s each on 16 vCPUs (AMD EPYC).", "rev-vdW-DF2 single point on a slab in our DFT code, with a search for lower electronic states, 4 runs (84 to 89 atoms): 20 to 773 s each on 16 vCPUs (AMD EPYC, Intel Xeon).", "a search for a fragment's poses with the learned potential PET-MAD (77 atoms): 744 s on 16 vCPUs (AMD EPYC).", "a search for a step's saddles with the learned potential PET-MAD, 3 runs (77 to 89 atoms): 1,220 to 2,596 s each on 16 vCPUs (AMD EPYC, Intel Xeon).", "a search for a fragment's poses among spectators with the learned potential PET-MAD (89 atoms): 993 s on 16 vCPUs (Intel Xeon).", "rev-vdW-DF2 search for a saddle and its ends in our DFT code, with the learned potential PET-MAD choosing the steps (89 atoms): 1,996 s on 16 vCPUs (Intel Xeon).", "r²SCAN+rVV10 single point on a slab in our DFT code, with a search for lower electronic states, 2 runs (84 to 89 atoms): 142 to 221 s each on 16 vCPUs (AMD EPYC, Intel Xeon).", "optB88-vdW single point on a slab in our DFT code, with a search for lower electronic states, 2 runs (84 to 89 atoms): 97 to 135 s each on 16 vCPUs (Intel Xeon).", "RPBE single point on a slab in our DFT code, with a search for lower electronic states, 2 runs (84 to 89 atoms): 41 to 70 s each on 16 vCPUs (AMD EPYC).", "rev-vdW-DF2 relaxation of a held top in our DFT code, with the learned potential PET-MAD choosing the steps (89 atoms): 161 s on 16 vCPUs (AMD EPYC).", "rev-vdW-DF2 force constants of an adsorbate by finite differences in our DFT code (89 atoms): 360 s on 16 vCPUs (AMD EPYC)."]}